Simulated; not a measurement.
{"formula": "Ag2Sn3Se6", "space_group": "C2/m", "property": "relaxed structure and formation energy", "method": {"name": "r²SCAN", "program": "dft", "known_error": "On compounds other than oxides and halides in our tests, it missed measured formation enthalpies by 0.06 eV per atom and volumes by 1.6% on average. Its competing phases and elements may have used any of our builds. Put on one zero, their energies agreed within 0.13 meV per atom in nine of ten, but about one magnetic run in fifty ended in another state."}, "notes": ["A learned potential took the relaxation's first steps, and DFT finished it. No distortion of lower symmetry was looked for, except any that an order of spins or orbitals brings, so the crystal may be unstable against one.", "The values with spin–orbit coupling rest on a further run, with no atom moved. All the others leave it out.", "The hull is built from a list of measured and predicted phases of these elements, in the same method. Most of those were relaxed by a learned potential and then loosely by DFT, which in a few left the potential's cell as it was.", "In our tests the cohesive energies of 22 transition metals missed by 0.4 eV per atom on average, and a compound carries its elements' errors in proportion.", "The states at the Fermi level are averaged over about 0.1 eV.", "A label such as Sn1 counts that element's sites, in the structure's order.", "The formation energy is relative to fcc Ag, grey Sn and trigonal Se.", "Our list of phases has no other structure of this formula, so none was compared."], "structure": {"cell": {"a": 6.864, "b": 11.894, "c": 6.969, "beta": 109.4}, "sites": [["Ag", "4g", 0, 0.1657, 0], ["Sn", "2c", 0, 0, 0.5], ["Sn", "4h", 0, 0.3328, 0.5], ["Se", "4i", 0.246, 0, 0.2483], ["Se", "8j", 0.2476, 0.1688, 0.7469]], "relaxed_in": "r²SCAN", "before_relaxation": {"source": "a calculated one from the Alexandria database", "space_group": "C2/m", "cell": {"a": 6.936, "b": 11.95, "c": 7.039, "beta": 109.63}, "sites": [["Ag", "4g", 0, 0.1659, 0], ["Sn", "2c", 0, 0, 0.5], ["Sn", "4h", 0, 0.3327, 0.5], ["Se", "4i", 0.2441, 0, 0.2461], ["Se", "8j", 0.2489, 0.1693, 0.7485]]}}, "values": {"formation_energy_eV_per_atom": -0.357, "energy_above_hull_meV_per_atom": 6, "cohesive_energy_eV_per_atom": 3.15, "band_gap_eV": 0.0, "states_at_fermi_level_per_eV_per_atom": 0.26, "unenhanced_sommerfeld_coefficient_mJ_per_K2_per_mol_of_atoms": 0.61, "density_g_per_cm3": 6.47, "volume_Å3_per_atom": 24.39, "magnetic_order": "none", "formation_energy_with_spin_orbit_eV_per_atom": -0.35, "band_gap_with_spin_orbit_eV": 0.0, "states_at_fermi_level_with_spin_orbit_per_eV_per_atom": 0.26, "dimensions_of_bonding": 3, "is_polar": false, "nearest_neighbours_Å": {"Sn–Se": 2.78, "Ag–Se": 2.79}, "neighbours": {"Ag": "6 Se (2 at 2.79, 2 at 2.82 and 2 at 2.83 Å) [AgSe₆ octahedron]", "Sn1": "6 Se (2 at 2.81 and 4 at 2.82 Å) [SnSe₆ octahedron]", "Sn2": "6 Se (2 at 2.78, 2 at 2.82 and 2 at 2.84 Å) [SnSe₆ octahedron]", "Se1": "2 Ag at 2.79 Å and 3 Sn (1 at 2.81 and 2 at 2.84 Å)", "Se2": "3 Sn (1 at 2.78 and 2 at 2.82 Å) and 2 Ag at 2.82 and 2.83 Å"}, "shortest_distances_of_other_pairs_Å": {"Ag–Ag": 3.94, "Sn–Sn": 3.96, "Ag–Sn": 4.0}, "lowest_mixture_of_other_formulas": [{"formula": "AgSnSe2", "space_group": "R-3m", "share_of_atoms": 0.606, "formation_energy_eV_per_atom": -0.337, "structure_is_from": "the Materials Project"}, {"formula": "AgSn4Se8", "space_group": "R-3m", "share_of_atoms": 0.394, "formation_energy_eV_per_atom": -0.402, "structure_is_from": "Alexandria"}], "energy_above_that_mixture_meV_per_atom": 6}, "notes_on_the_results": {"notes": ["Through its 6 Se, Ag shares edges with 3 Ag and 6 Sn, and corners with 6 Sn. Through its 6 Se, each Sn shares edges with 4 Ag and 6 Sn, and corners with 4 Ag.", "The relaxed crystal is itself among the listed phases, one from Alexandria.", "No lower state came from starting with parallel spins.", "Its electrons could fill whole bands, but these overlap the next by at least 1.26 eV."]}, "run_times": {"relaxation_and_ground_state": ["The learned potential PET-MAD, first guess at the structure, which DFT may not use (11 atoms): 13 s on 4 vCPUs (AMD EPYC).", "r²SCAN single point, 2 runs (11 atoms): 16 s (5×5×5 k-mesh, light settings) and 18 s (32 k-points, spin-polarised) on 4 vCPUs (AMD EPYC).", "r²SCAN single point, 3 runs (11 atoms): from 10 s (5×5×5 k-mesh, spin-polarised, light settings) to 14 s (7×7×7 k-mesh) on 16 vCPUs (AMD EPYC), summing to 36 s.", "r²SCAN relaxation (11 atoms, 160 k-points, 5 steps): 14 s on 16 vCPUs (AMD EPYC).", "r²SCAN single point with band energies (11 atoms, 192 k-points, bands at 272 k-points): 23 s on 16 vCPUs (AMD EPYC).", "r²SCAN single point with density of states (11 atoms, 80 k-points, 640-point k-mesh for the density of states): 14 s on 16 vCPUs (AMD EPYC).", "r²SCAN+SOC single point with density of states (11 atoms, 80 k-points, 640-point k-mesh for the density of states): 53 s on 16 vCPUs (AMD EPYC).", "Together these used 40 vCPU-minutes."]}}